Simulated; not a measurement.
{"formula": "La6BiSb3As2", "space_group": "C2/m", "property": "plasma frequency and Fermi velocity", "method": {"name": "r²SCAN+rVV10", "program": "The DFT code and BoltzTraP2 26.3.1", "known_error": "In our tests on 28 metals, its plasma frequencies missed the measured ones by 13% in the median and were mostly too high, most of all in the magnets Fe and FeSn, at 1.7 and 2.6 times the measured."}, "notes": ["BoltzTraP2 interpolated the bands from 1132 irreducible k-points. The sums over the Fermi surface are at 300 K, without spin–orbit coupling. The plasma frequency is Drude's, unscreened. All electrons are taken to have one mean free path λ, which isn't calculated. Correlations that make electrons heavier are left out."], "caution": "Some of these results are doubtful; see the notes after them.", "values": {"plasma_frequency_eV": 0.94, "rms_fermi_velocity_1e5_m_per_s": 3.95, "resistivity_times_mean_free_path_1e-16_ohm_m2": 230}, "structure": {"cell": {"a": 19.809, "b": 4.539, "c": 9.113, "beta": 103.31}, "sites": [["La", "4i", 0.1694, 0, 0.0952], ["La", "4i", 0.1704, 0, 0.5755], ["La", "4i", 0.4949, 0, 0.7438], ["Bi", "2a", 0, 0, 0], ["Sb", "2c", 0, 0, 0.5], ["Sb", "4i", 0.3354, 0, 0.1682], ["As", "4i", 0.3318, 0, 0.6643]], "relaxed_in": "r²SCAN+rVV10", "starting_structure": "a calculated one from the Alexandria database"}, "ground_state": {"method": "r²SCAN+rVV10", "program": "dft", "energy_above_hull_meV_per_atom": 23, "magnetic_order": "none"}, "notes_on_the_results": {"notes": ["On their own k-mesh, these sums have 0.072 states per eV and atom at the Fermi level.", "The resistivity times λ is 228 × 10⁻¹⁶ Ω m² along b, 230 at 2° from [10−1] and 232 at 24° from the normal to the ab plane, with a harmonic mean of 230.", "In this method it has few carriers, whose number rests on a slight overlap of the bands, so these figures are only rough.", "The remaining notes are on the crystal's structure and ground state.", "Spin–orbit coupling takes the ground state's density of states at the Fermi level from 0.07 to 0.10 per eV per atom."]}, "run_times": {"this_property": ["r²SCAN+rVV10 single point with band energies, 7 runs (12 atoms, 135 k-points): from 22 s (bands at 58 k-points) to 82 s (bands at 1,132 k-points) on 16 vCPUs (AMD EPYC), summing to 4.9 min.", "BoltzTraP2, band interpolation and Boltzmann transport, 4 runs (12 atoms, 7 bands): from 4 s (58 irreducible k-points) to 10 s (1,132 irreducible k-points) on 4 vCPUs (AMD EPYC), summing to 22 s.", "Together these used 80 vCPU-minutes."]}}